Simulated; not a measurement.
{"material": "ZrO2 with Sc on 12.5% of the cation sites and Nb on 12.5% of the cation sites, stress-free", "series": ["Fluorite oxides with 4 Sc on cation sites and 4 Nb on cation sites, in a cell of 32 formula units, stress-free: the host changes", "ZrO2 with 4 X on cation sites and 4 Nb on cation sites, in a cell of 32 formula units, stress-free: the element X changes", "ZrO2 with n Sc on cation sites and n Nb on cation sites, in a cell of 32 formula units, stress-free: the number n changes"], "method": "Plane-wave PAW DFT in our DFT code, with static nuclei, in a neutral periodic cell of 32 formula units, Zr24Sc4Nb4O64. Structures were searched with the learned potential PET-MAD, which also proposed the steps, and relaxed on r²SCAN+rVV10's forces at the k-point (¼, ¼, ¼). Values in r²SCAN, PBEsol and LDA are each relaxed again in that functional, on its own lattice, and HSE06's are single points on the r²SCAN+rVV10 structures. Energies, gaps and charges are taken on four k-points that include Γ, after a search for lower electronic states, which also tries spin in the main method, and in the others if the gap is narrow. A gap is between the last filled and the first empty level there, a defect's included. The smooth cutoff is centred at 570 eV, or 510 eV in HSE06. The cell's edges are free and its angles held, but for the monoclinic phase's own. The polar phase's long axis is a, its polar and spacer layers alternate along b, and its polar axis is c. Space groups are those of the pure oxides. Each phase was tested for a plateau by relaxing its atoms further, towards 0.001 eV/Å, and then its cell if they moved, and any fall of over 0.5 meV per formula unit was kept. The cations are in one fixed quasi-random arrangement. VASP 6.6.1 repeated the r²SCAN+rVV10 points at (¼, ¼, ¼) and 600 eV. Coordinations are Hoppe's effective ones, with their weighted bond lengths. The search for the tetragonal phase leans against forms in which Hf and Zr lose their eighth bond, and of two searches for a sevenfold phase, one that keeps it whole is preferred to one that half collapses. Two cells' levels are lined up by the mean electrostatic potential at their O atoms. There is no vibrational, surface or interface energy.", "known_errors": ["The checks against measurements give mean differences, for r²SCAN+rVV10 unless another method is named. Our marks were set beforehand. A value's is in brackets, and changes between compositions or stresses have to be within 50% of their size, with 80% going the right way.", "The polar phase's lattice constants, against measured ones of HfO2 with Ce, Y or Zr and of ZrO2: 0.6% off on 16 values (mark 1%). This met our marks.", "The HSE06 gap, against a film of Hf0.5Zr0.5O2: 6% too high on 1 value (mark 10%). This met our marks.", "The tetragonal phase's energy over the monoclinic's at 0 K, against the heats of that change in hot HfO2 and ZrO2: 28% too high on 2 values (mark 30%); the change is 98% off. This missed our marks.", "Whether the dopants with which one lab found a high remanent polarisation (Y, La, Sr, Ba, Nd, Sm and Er) favour polar over monoclinic HfO2, at 6.25%, more than those with a low one (Al, Ga, In, Mg, Co and Ni): 42 of 42 pairs go the right way. This met our marks. The order within either group wasn't tested.", "Which way HfO2's phases move with more Y, Sr, Ba, Mg or Ce, against experiment: 5 of 6 go the right way. This met our marks. The wrong one is Mg's.", "Other dopants weren't checked, nor the effects of vacancies or strain.", "VASP's r²SCAN+rVV10 differs by 6% on 23 energies (of 36 meV per formula unit on average).", "In undoped crystals, on 33 energies (of 47 meV per formula unit on average), the differences from the RPA are 6% for r²SCAN+rVV10, 33% for r²SCAN, 13% for PBEsol, 35% for LDA and 50% for HSE06.", "A doped cell's stress-free phases are searched twice, the second time harder. So a lower form may remain.", "Another quasi-random arrangement of the dopants changed 84 energies between phases by 24% on average, and 28 meV per formula unit at most."], "doubts": ["Some of these results are doubtful; see the notes after them."], "energy_over_the_polar_phase_meV_per_formula_unit": {"monoclinic (P2₁/c)": {"r²SCAN+rVV10": -34.9, "r²SCAN": -50.1, "PBEsol": -53.4, "LDA": -41.5, "HSE06": -61.0, "r²SCAN+rVV10 in VASP": -35.9, "methods_agree_on_the_sign": "yes"}, "antipolar orthorhombic (Pbca)": {"r²SCAN+rVV10": -13.0, "r²SCAN": -8.2, "PBEsol": -10.6, "LDA": -13.5, "HSE06": -5.0, "r²SCAN+rVV10 in VASP": -12.8, "methods_agree_on_the_sign": "yes"}, "tetragonal (P4₂/nmc)": {"r²SCAN+rVV10": 24.1, "r²SCAN": 24.2, "PBEsol": 25.5, "LDA": 11.5, "HSE06": 24.9, "r²SCAN+rVV10 in VASP": 24.0, "methods_agree_on_the_sign": "yes"}, "non-polar orthorhombic (Pbcn)": {"r²SCAN+rVV10": 72.4, "r²SCAN": 34.5, "PBEsol": 71.5, "HSE06": 4.3, "r²SCAN+rVV10 in VASP": 71.3, "methods_agree_on_the_sign": "yes among these, but there is no value in LDA"}}, "lowest_of_these": {"r²SCAN+rVV10": "monoclinic", "r²SCAN": "monoclinic", "PBEsol": "monoclinic", "LDA": "monoclinic", "HSE06": "monoclinic", "r²SCAN+rVV10 in VASP": "monoclinic"}, "r²SCAN+rVV10_over_the_polar_phase_in_two_other_quasi_random_arrangements_searched_once_meV_per_formula_unit": [{"monoclinic": -43.3, "antipolar": -14.6, "tetragonal": 25.9, "Pbcn": 69.1}, {"monoclinic": -40.8, "antipolar": -11.5, "tetragonal": 21.8, "Pbcn": 61.6}], "changes": {"from": "ZrO2, stress-free", "the monoclinic (P2₁/c) phase's energy over the polar phase's, in meV per formula unit": {"r²SCAN+rVV10": -0.7, "r²SCAN": 0.3, "PBEsol": -0.7, "LDA": -2.0, "HSE06": 1.7, "methods_agree_on_the_sign": "too close to tell"}, "the antipolar orthorhombic (Pbca) phase's energy over the polar phase's, in meV per formula unit": {"r²SCAN+rVV10": 0.8, "r²SCAN": 1.8, "PBEsol": 0.6, "LDA": -0.3, "HSE06": 2.4, "methods_agree_on_the_sign": "too close to tell"}, "the tetragonal (P4₂/nmc) phase's energy over the polar phase's, in meV per formula unit": {"r²SCAN+rVV10": -2.7, "r²SCAN": -6.2, "PBEsol": -0.5, "LDA": 1.4, "HSE06": -6.8, "methods_agree_on_the_sign": "too close to tell"}, "the polar phase's gap, in eV": {"r²SCAN+rVV10": -0.93, "r²SCAN": -0.9, "PBEsol": -0.81, "LDA": -0.84, "HSE06": -0.96, "methods_agree_on_the_sign": "yes"}, "the polar phase's last filled and first empty levels, in eV": {"HSE06": [0.13, -0.83]}}, "phases": {"polar orthorhombic (Pca2₁)": {"search": "PET-MAD relaxed 51 starts, of which 51 kept this phase, and r²SCAN+rVV10 refined 2.", "r²SCAN+rVV10": {"a_b_c_A": [5.249, 5.027, 5.058], "volume_per_cation_site_A3": 33.36, "by_element": {"Sc": {"coordination": 6.6, "bond_A": 2.155, "bader_charge_e": 2.13}, "Zr": {"coordination": 6.7, "bond_A": 2.141, "bader_charge_e": 2.69}, "Nb": {"coordination": 6.4, "bond_A": 2.038, "bader_charge_e": 2.88}, "O": {"coordination": 3.3, "bond_A": 2.125, "bader_charge_e": -1.32}}, "mean_anion_shifts_from_fluorite_A": {"tetragonal_along_a": 0.363, "polar_along_c": 0.284, "antipolar_along_c": 0.282}, "rms_shift_from_the_pure_phase_A": 0.07}, "r²SCAN": {"a_b_c_A": [5.268, 5.038, 5.072]}, "PBEsol": {"a_b_c_A": [5.236, 5.017, 5.046]}, "LDA": {"a_b_c_A": [5.188, 4.981, 5.004]}, "gap_eV": {"r²SCAN+rVV10": 3.47, "r²SCAN": 3.5, "PBEsol": 3.06, "LDA": 3.06, "HSE06": 4.56}}, "monoclinic (P2₁/c)": {"search": "PET-MAD relaxed 51 starts, of which 51 kept this phase, and r²SCAN+rVV10 refined 2.", "r²SCAN+rVV10": {"a_b_c_A": [5.263, 5.095, 5.2], "angles_deg": [90.0, 90.0, 99.1], "volume_per_cation_site_A3": 34.42, "by_element": {"Sc": {"coordination": 6.4, "bond_A": 2.144, "bader_charge_e": 2.12}, "Zr": {"coordination": 6.7, "bond_A": 2.137, "bader_charge_e": 2.68}, "Nb": {"coordination": 6.4, "bond_A": 2.04, "bader_charge_e": 2.88}, "O": {"coordination": 3.4, "bond_A": 2.125, "bader_charge_e": -1.32}}}, "r²SCAN": {"a_b_c_A": [5.307, 5.121, 5.192], "angles_deg": [90.0, 90.0, 99.4]}, "PBEsol": {"a_b_c_A": [5.268, 5.095, 5.181], "angles_deg": [90.0, 90.0, 99.6]}, "LDA": {"a_b_c_A": [5.208, 5.05, 5.152], "angles_deg": [90.0, 90.0, 99.5]}, "gap_eV": {"r²SCAN+rVV10": 3.3, "r²SCAN": 3.3, "PBEsol": 2.86, "LDA": 2.88, "HSE06": 4.35}, "last_filled_and_first_empty_levels'_shifts_from_the_polar_phase_eV": {"HSE06": [-0.01, -0.21]}}, "antipolar orthorhombic (Pbca)": {"search": "PET-MAD relaxed 51 starts, of which 51 kept this phase, and r²SCAN+rVV10 refined 2.", "r²SCAN+rVV10": {"a_b_c_A": [5.229, 4.998, 5.059], "volume_per_cation_site_A3": 33.05, "by_element": {"Sc": {"coordination": 6.8, "bond_A": 2.162, "bader_charge_e": 2.13}, "Zr": {"coordination": 6.8, "bond_A": 2.144, "bader_charge_e": 2.69}, "Nb": {"coordination": 6.6, "bond_A": 2.047, "bader_charge_e": 2.88}, "O": {"coordination": 3.4, "bond_A": 2.128, "bader_charge_e": -1.32}}}, "r²SCAN": {"a_b_c_A": [5.239, 5.011, 5.073]}, "PBEsol": {"a_b_c_A": [5.219, 4.988, 5.047]}, "LDA": {"a_b_c_A": [5.18, 4.951, 5.005]}, "gap_eV": {"r²SCAN+rVV10": 3.46, "r²SCAN": 3.45, "PBEsol": 3.04, "LDA": 3.06, "HSE06": 4.54}, "last_filled_and_first_empty_levels'_shifts_from_the_polar_phase_eV": {"HSE06": [-0.09, -0.12]}}, "tetragonal (P4₂/nmc)": {"search": "PET-MAD relaxed 51 starts, of which 51 kept this phase, and r²SCAN+rVV10 refined 2.", "r²SCAN+rVV10": {"a_b_c_A": [5.186, 5.073, 5.06], "volume_per_cation_site_A3": 33.28, "by_element": {"Sc": {"coordination": 6.6, "bond_A": 2.167, "bader_charge_e": 2.14}, "Zr": {"coordination": 6.7, "bond_A": 2.151, "bader_charge_e": 2.7}, "Nb": {"coordination": 4.6, "bond_A": 1.941, "bader_charge_e": 2.85}, "O": {"coordination": 3.1, "bond_A": 2.121, "bader_charge_e": -1.32}}, "rms_shift_from_the_pure_phase_A": 0.14, "share_of_Hf_and_Zr_with_eight_bonds_of_those_that_vacancies_allow": 1}, "r²SCAN": {"a_b_c_A": [5.222, 5.083, 5.073]}, "PBEsol": {"a_b_c_A": [5.166, 5.062, 5.049]}, "LDA": {"a_b_c_A": [5.026, 5.094, 5.009]}, "gap_eV": {"r²SCAN+rVV10": 3.77, "r²SCAN": 3.81, "PBEsol": 3.35, "LDA": 3.19, "HSE06": 4.87}, "last_filled_and_first_empty_levels'_shifts_from_the_polar_phase_eV": {"HSE06": [-0.19, 0.12]}}, "non-polar orthorhombic (Pbcn)": {"search": "PET-MAD relaxed 51 starts, of which 51 kept this phase, and r²SCAN+rVV10 refined 2.", "r²SCAN+rVV10": {"a_b_c_A": [5.657, 4.959, 5.179], "volume_per_cation_site_A3": 36.32, "by_element": {"Sc": {"coordination": 5.8, "bond_A": 2.107, "bader_charge_e": 2.14}, "Zr": {"coordination": 5.7, "bond_A": 2.091, "bader_charge_e": 2.7}, "Nb": {"coordination": 5.5, "bond_A": 1.976, "bader_charge_e": 2.9}, "O": {"coordination": 2.8, "bond_A": 2.074, "bader_charge_e": -1.33}}}, "r²SCAN": {"a_b_c_A": [5.717, 4.944, 5.209]}, "PBEsol": {"a_b_c_A": [5.677, 4.936, 5.178]}, "gap_eV": {"r²SCAN+rVV10": 4.06, "r²SCAN": 4.08, "PBEsol": 3.65, "HSE06": 5.15}, "last_filled_and_first_empty_levels'_shifts_from_the_polar_phase_eV": {"HSE06": [-0.35, 0.24]}}}, "r²SCAN+rVV10_structure_of_the_polar_phase": {"cell_A": [[10.498, 0.0, 0.0], [0.0, 10.054, 0.0], [0.0, 0.0, 10.115]], "fractional_positions": {"Sc": "0.0149 0.0067 0.0027; 0.4864 0.2433 0.2566; 0.5195 0.5030 0.5013; 0.7687 0.7473 0.0026", "Zr": "0.0164 0.0086 0.5003; 0.9869 0.2401 0.2507; 0.9887 0.2392 0.7531; 0.0127 0.5082 0.0018; 0.0142 0.5076 0.4991; 0.9825 0.7438 0.2484; 0.9802 0.7440 0.7534; 0.2357 0.0109 0.2463; 0.2335 0.0084 0.7512; 0.2651 0.2386 0.9986; 0.2709 0.2422 0.4977; 0.2333 0.5077 0.7520; 0.2647 0.7445 0.9979; 0.2639 0.7407 0.5003; 0.5155 0.0103 0.0023; 0.5151 0.0095 0.4946; 0.4853 0.2412 0.7484; 0.5156 0.5086 0.9996; 0.4852 0.7402 0.2509; 0.7351 0.0106 0.2469; 0.7371 0.0059 0.7566; 0.7642 0.2405 0.9990; 0.7635 0.2403 0.4978; 0.7640 0.7402 0.4964", "Nb": "0.2350 0.5092 0.2497; 0.4833 0.7388 0.7480; 0.7296 0.5096 0.2466; 0.7337 0.5103 0.7489", "O": "0.1338 0.1498 0.1270; 0.1181 0.1445 0.3752; 0.1354 0.1437 0.6247; 0.1197 0.1457 0.8746; 0.0680 0.4156 0.1885; 0.1863 0.4124 0.4225; 0.0663 0.4086 0.6789; 0.1834 0.4109 0.9319; 0.1405 0.6388 0.1293; 0.1142 0.6426 0.3744; 0.1346 0.6416 0.6257; 0.1124 0.6436 0.8779; 0.0693 0.9088 0.1820; 0.1855 0.9099 0.4316; 0.0676 0.9085 0.6787; 0.1850 0.9107 0.9300; 0.3816 0.1125 0.1256; 0.3685 0.1027 0.3754; 0.3851 0.1021 0.6259; 0.3685 0.1052 0.8747; 0.3133 0.3551 0.1853; 0.4364 0.3365 0.4384; 0.3174 0.3406 0.6820; 0.4342 0.3410 0.9315; 0.3831 0.6038 0.1265; 0.3570 0.6029 0.3708; 0.3929 0.6112 0.6275; 0.3651 0.6076 0.8739; 0.3202 0.8425 0.1747; 0.4338 0.8360 0.4308; 0.3181 0.8337 0.6873; 0.4373 0.8364 0.9211; 0.6350 0.1449 0.1242; 0.6196 0.1451 0.3757; 0.6345 0.1376 0.6271; 0.6155 0.1476 0.8761; 0.5734 0.4130 0.1807; 0.6888 0.4109 0.4193; 0.5741 0.4105 0.6850; 0.6869 0.4151 0.9233; 0.6377 0.6405 0.1266; 0.6172 0.6417 0.3736; 0.6387 0.6412 0.6312; 0.6078 0.6441 0.8684; 0.5653 0.9097 0.1814; 0.6825 0.9095 0.4308; 0.5620 0.8944 0.6816; 0.6816 0.9137 0.9321; 0.8826 0.1127 0.1260; 0.8676 0.1046 0.3759; 0.8853 0.1119 0.6260; 0.8640 0.1100 0.8742; 0.8160 0.3532 0.1848; 0.9358 0.3360 0.4360; 0.8132 0.3520 0.6860; 0.9361 0.3384 0.9365; 0.8815 0.6041 0.1263; 0.8612 0.5998 0.3707; 0.8795 0.6027 0.6251; 0.8583 0.5994 0.8701; 0.8174 0.8414 0.1842; 0.9348 0.8350 0.4327; 0.8155 0.8421 0.6757; 0.9316 0.8395 0.9265"}}, "notes_on_the_results": {"doubts": ["In LDA, the Pbcn phase relaxed to a structure nearer to the polar phase. It ended 0.06 Å rms from the pure polar phase, with 0 atoms over 0.7 Å from its sites, and 2% of the way to another variant of it."]}, "run_times": ["one phase's search with PET-MAD, and its r²SCAN+rVV10 relaxations in our DFT code, 3 runs (96 atoms): 183 to 272 s each on 4 vCPUs (AMD EPYC).", "one phase's search with PET-MAD, and its r²SCAN+rVV10 relaxations in our DFT code, 17 runs (96 atoms): 125 to 347 s each on 8 vCPUs (AMD EPYC).", "tighter r²SCAN+rVV10 relaxations of the phases in our DFT code, 15 runs (96 atoms): 46 to 171 s each on 8 vCPUs (AMD EPYC, Intel Xeon).", "r²SCAN+rVV10 single points in our DFT code, with a search for lower electronic states and Bader charges (96 atoms): 1,047 s on 16 vCPUs (AMD EPYC).", "the phases, bands and saddle relaxed again in r²SCAN, in our DFT code, with steps from PET-MAD (96 atoms): 1,795 s on 8 vCPUs (AMD EPYC).", "tighter r²SCAN relaxations of the phases in our DFT code (96 atoms): 264 s on 8 vCPUs (AMD EPYC).", "r²SCAN single points in our DFT code, with a search for lower electronic states (96 atoms): 370 s on 16 vCPUs (AMD EPYC).", "the phases, bands and saddle relaxed again in PBEsol, in our DFT code, with steps from PET-MAD (96 atoms): 926 s on 8 vCPUs (AMD EPYC).", "tighter PBEsol relaxations of the phases in our DFT code (96 atoms): 476 s on 8 vCPUs (Intel Xeon).", "PBEsol single points in our DFT code, with a search for lower electronic states (96 atoms): 106 s on 16 vCPUs (AMD EPYC).", "the phases, bands and saddle relaxed again in LDA, in our DFT code, with steps from PET-MAD (96 atoms): 2,668 s on 8 vCPUs (AMD EPYC).", "tighter LDA relaxations of the phases in our DFT code (96 atoms): 222 s on 8 vCPUs (Intel Xeon).", "LDA single points in our DFT code, with a search for lower electronic states (96 atoms): 75 s on 16 vCPUs (AMD EPYC).", "HSE06 single points in our DFT code, with a search for lower electronic states (96 atoms): 62 s on one H200.", "r²SCAN+rVV10 single points in our DFT code, with a search for lower electronic states, 3 runs (96 atoms): 146 to 192 s each on 16 vCPUs (AMD EPYC, Intel Xeon).", "HSE06 single points in our DFT code, with a search for lower electronic states (96 atoms): 61 s on one H100."]}